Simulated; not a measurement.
{"formula": "C5H7NO", "space_group": "P2_1/c", "property": "effective masses", "method": {"name": "r²SCAN+rVV10 without spin–orbit coupling or phonons, as the bare bands' conductivity masses, averaged over each edge's carriers at 300 K", "program": "The DFT code and BoltzTraP2 26.3.1"}, "notes": ["A carrier's mass is the harmonic mean over directions.", "The distance to the next band is the least at one k-point, among the states within 0.1 eV of the edge.", "Coordinates of k are in the reciprocal axes of the conventional cell.", "The remaining notes are on the crystal's structure and ground state.", "In a crystal of molecules, the gap in r²SCAN+rVV10 was typically 35 to 45% narrower than by G₀W₀ in our tests."], "caution": "Some of these results are doubtful; see the notes after them.", "structure": {"cell": {"a": 5.563, "b": 12.045, "c": 7.143, "beta": 101.18}, "sites": [["C", "4e", 0.0147, 0.1311, 0.2486], ["C", "4e", 0.0467, 0.2468, 0.2702], ["C", "4e", 0.2413, 0.0719, 0.356], ["C", "4e", 0.2768, 0.2303, 0.8765], ["C", "4e", 0.4207, 0.1652, 0.4311], ["H", "4e", 0.0883, 0.6916, 0.7892], ["H", "4e", 0.1924, 0.0224, 0.4717], ["H", "4e", 0.2735, 0.061, 0.8881], ["H", "4e", 0.3107, 0.0145, 0.2604], ["H", "4e", 0.4177, 0.6643, 0.1351], ["H", "4e", 0.4854, 0.1618, 0.5855], ["H", "4e", 0.4551, 0.6253, 0.492], ["O", "4e", 0.1685, 0.5803, 0.3407], ["N", "4e", 0.3732, 0.1319, 0.9252]], "relaxed_in": "r²SCAN+rVV10", "starting_structure": "a measured one from the Crystallography Open Database"}, "values": {"electron_mass_mₑ": 2.2, "electron_masses_by_direction_mₑ": {"along b": 1.5, "at 10° from the normal to the bc plane": 1.6, "at 10° from c": 16}, "electron_density_of_states_mass_mₑ": 4.1, "effective_density_of_conduction_states_at_300_K_per_cm3": 2.1e+20, "conduction_bottom_at": "near k = (0.42, 0, 0.24)", "distance_to_the_next_conduction_band_eV": 0.0, "hole_mass_mₑ": 4.8, "hole_masses_by_direction_mₑ": {"at 19° from the normal to the ab plane": 2.6, "at 19° from a": 5.5, "along b": 16}, "hole_density_of_states_mass_mₑ": 5.8, "effective_density_of_valence_states_at_300_K_per_cm3": 3.5e+20, "valence_top_at": "zone-boundary point k = (0.5, 0, 0)", "distance_to_the_next_valence_band_eV": 0.0}, "ground_state": {"method": "r²SCAN+rVV10", "program": "dft", "energy_above_hull_meV_per_atom": 124, "magnetic_order": "none"}, "notes_on_the_results": {"notes": ["The conduction band comes within 0.02 eV of its bottom at the zone-boundary point k = (0.5, 0, 0) too."], "on_the_method": {"known_error": "We have no test on crystals of molecules or on bands as narrow as its holes', whose masses depend strongly on the functional, and whose real carriers often hop as small polarons."}}, "run_times": {"this_property": ["r²SCAN+rVV10 single point with band energies, 7 runs (56 atoms, 24 k-points): from 9 s (bands at 1 k-point) to 55 s (bands at 320 k-points) on 16 vCPUs (Intel Xeon), summing to 3.5 min.", "BoltzTraP2, band interpolation and Boltzmann transport (56 atoms, 8 bands, 749 irreducible k-points): 23 s on 4 vCPUs (Intel Xeon).", "Together these used 58 vCPU-minutes."]}}